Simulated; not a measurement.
{"formula": "Ca3LaNi2", "space_group": "C2/m", "property": "electric field gradients and quadrupole couplings", "method": {"name": "r²SCAN+rVV10", "program": "our DFT code", "known_error": "These runs use our DFT code's usual PAW data, as the ground state did."}, "notes": ["The gradients are for atoms at rest. Vzz is the tensor's principal value of largest size. A coupling is the size of eQVzz/h, for the isotope's tabulated quadrupole moment Q (Stone, IAEA, INDC(NDS)-0833, 2021). A site's number counts its element's sites in the structure's order.", "The gradients are those of the magnetic state, whose order, uneven filling of the orbitals or slight distortion can give a site a gradient or an asymmetry that the structure's symmetry forbids. Where it makes a site's atoms differ, the largest is given. An NQR line leaves out the hyperfine field of that order, which would split it."], "caution": "Some of these results are doubtful; see the notes after them.", "structure": {"cell": {"a": 17.237, "b": 3.969, "c": 11.872, "beta": 122.38}, "sites": [["Ca", "4i", 0.0877, 0, 0.4418], ["Ca", "4i", 0.0876, 0, 0.9436], ["Ca", "4i", 0.3441, 0, 0.7473], ["La", "4i", 0.3289, 0, 0.2407], ["Ni", "4i", 0.2605, 0, 0.9472], ["Ni", "4i", 0.2632, 0, 0.4584]], "relaxed_in": "r²SCAN+rVV10", "starting_structure": "a calculated one from the Alexandria database"}, "values": {"sites": {"Ca1": {"Vzz_1e21_V_per_m2": -2.61, "asymmetry": 0.87, "isotope": "43Ca", "quadrupole_coupling_size_MHz": 2.58, "highest_NQR_line_MHz": 0.508}, "Ca2": {"Vzz_1e21_V_per_m2": -2.15, "asymmetry": 0.99, "isotope": "43Ca", "quadrupole_coupling_size_MHz": 2.12, "highest_NQR_line_MHz": 0.406}, "Ca3": {"Vzz_1e21_V_per_m2": -1.55, "asymmetry": 0.95, "isotope": "43Ca", "quadrupole_coupling_size_MHz": 1.53, "highest_NQR_line_MHz": 0.296}, "La": {"Vzz_1e21_V_per_m2": -5.21, "asymmetry": 0.94, "Vzz_axis": "towards a neighbouring Ni", "isotope": "139La", "quadrupole_coupling_size_MHz": 26.0, "highest_NQR_line_MHz": 5.03}, "Ni1": {"Vzz_1e21_V_per_m2": 4.92, "asymmetry": 0.52, "isotope": "61Ni", "quadrupole_coupling_size_MHz": 19.3, "highest_NQR_line_MHz": 10.1}, "Ni2": {"Vzz_1e21_V_per_m2": 1.25, "asymmetry": 0.53, "isotope": "61Ni", "quadrupole_coupling_size_MHz": 4.89, "highest_NQR_line_MHz": 2.56}}}, "ground_state": {"method": "r²SCAN+rVV10", "program": "our DFT code", "energy_above_hull_meV_per_atom": 47, "magnetic_order": "ferrimagnetic", "kind_of_order_is_decided_in_this_method": false}, "notes_on_the_results": {"notes": ["The gradient at Ni1 and Ni2 is less sure than the known error says. In our repeats of gradients over 0.3 × 10²¹ V/m² that passed our other checks, our DFT code's and VASP's sizes differed by over a quarter at 17 of 48 sites of Ni, against 4% of the sites of most other elements.", "At Ca1, Ca2, Ca3, Ni1 and Ni2, a coarser mesh of k-points may change the gradient by up to a quarter, or by 0.04 × 10²¹ V/m² where it is small.", "Where the asymmetry is near 1, Vzz's sign and axis say little.", "The remaining notes are on the crystal's structure and ground state.", "The magnetic order is undecided, since a rougher run with opposed spins, which are slight within the atomic spheres, ended near or below parallel spins and wasn't followed up. DFT often gives a metal weak moments that the real one lacks, so this one's may not be real."]}, "run_times": {"this_property": ["Our DFT code, r²SCAN+rVV10 single point with electric field gradients (12 atoms, 648 k-points, spin-polarised): 7.8 min on 16 vCPUs (Intel Xeon).", "Our DFT code, r²SCAN+rVV10 single point with electric field gradients on a coarser k-mesh as a check (12 atoms, 300 k-points, spin-polarised): 4.6 min on 16 vCPUs (Intel Xeon).", "Together these used 3.3 vCPU-hours."]}}